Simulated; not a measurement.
{"material": "amorphous Al₀.₉La₀.₁O₁.₅ on monolayer MoS₂", "family": "amorphous insulators on monolayer channels", "design": {"channel": "MoS2", "host": "Al", "guest": "La", "share": 0.1, "nitrogen": 0}, "what": "one periodic stack of amorphous Al₀.₉La₀.₁O₁.₅ and monolayer MoS₂, with two interfaces", "formula": "Al47La5Mo12H8O82S24", "method": "A stack is periodic, with one perfect trigonal prismatic sheet of 12 formula units between the two faces of a film of the insulator. The film was melted and quenched alone by the learned potential PET-MAD, with every mass set to 25 u, and four hydrogens on each face, which extra anions balance (two H₂O in an oxide). Restraints kept it within 21 Å, the anions apart, and each hydrogen on an anion near its face. That potential, with D3's dispersion, laid the sheet on the film and set the stack's height. Then r²SCAN+rVV10 relaxed its atoms for up to about eight steps at Γ, and r²SCAN at one other k-point lined up the sheet and the film's middle by the potentials at their atoms. The insulator's edges are medians over 6 cells of the glass alone, which PET-MAD quenched and r²SCAN relaxed. They are from PBE0 with 1/ε∞ of exact exchange, in one snapshot of PET-MAD's zero-point and 300 K vibrations. The sheet is cut from the 2H crystal, as r²SCAN+rVV10 relaxes that. Its edges are the free sheet's in HSE06, each moved as spin–orbit coupling moves r²SCAN's. The code is our DFT code, but for the crystal, the spin–orbit shifts and the glass's ε∞, which are VASP's.", "check_against_measurements": {"summary": "This method failed its check, against 20 barriers for holes by photoemission on MoS₂ and WS₂ of one or more layers. A change of insulator was 1.31 eV off (root mean square), where 0.5 was allowed and predicting no change gives 1.28. The values were 1.0 eV off, and the worst, one each of TiO₂ and ZnO, 2.5 eV. Three changes of channel on silica were 0.95 eV off, against 0.57. Six conduction edges by internal photoemission were from 0.4 eV too low to 1.4 eV too high. These figures are from before hydrogen was tethered to the anions in the melt. The channel's gap, which the barrier for electrons subtracts, is unchecked, as are the density, the permittivity and the bonds.", "properties": {}}, "caveats": ["The barriers rest on the dipoles of the film's faces, which the potential and the assumed amount of hydrogen set, and the standard errors leave that out. The potential feels no long-range field, and nothing keeps a film unpolarised. So a stack's barriers are for the film's middle, between faces whose own can differ by 2 eV. An insulator that is grown on a sheet may meet it quite differently, and its screening of the sheet's gap isn't included.", "A stack has a gap if r²SCAN gives it over 0.3 eV at its one k-point. The others are averaged in, and the mean is unsound if they are the majority.", "By our own rule, a cell is partly crystallised if its cations' strongest Bragg peak is over half a perfect crystal's. Glassy ones have 0.15 to 0.4 of it, and some lie between.", "The hybrid's gaps of these glasses can miss those of real films by about 2 eV either way. Silica's is 9.9 eV against a measured 8.9 (Afanas'ev and Stesmans, 2000).", "The quick quench leaves defects in some films, such as molecules of water, or silicon with under four anions."], "against_photoemission": "This very pair wasn't compared. In the check's Al₂O₃ on monolayer MoS₂, the insulator's conduction edge over the channel's valence edge is 0.31 eV above one group's measured value, and the barrier for holes is 0.61 eV below one group's measured value. In the check's Al₂O₃ on multilayer MoS₂, the barrier for holes is within 0.1 eV of the median of 2 series of measurements (whose values span 0.0 eV). This design may miss by another amount.", "this_stack": {"electron_barrier_ev": 2.514, "hole_barrier_ev": 2.461, "r2scan_gap_at_one_k_point_ev": 2.084}, "mean_of_all_stacks": {"electron_barrier_ev": 2.324, "hole_barrier_ev": 2.651, "percent_with_a_gap": 100.0}, "partly_crystallised": false, "strongest_bragg_peak_of_the_cations": 0.195, "closest_pair_across_without_hydrogen": {"atoms": "S–O", "angstrom": 3.08}, "hydrogens_on_no_anion": 0, "oxygens_with_two_or_more_hydrogens": 0, "quench_ps": 13.8, "structure_from_learned_potential": {"lattice_angstrom": [[11.0, 0.0, 0.0], [-5.5, 9.526, 0.0], [0.0, 0.0, 26.08]], "sites_fractional": [["Mo", 0.1873, 0.6751, 0.0613], ["S", 0.8535, 0.342, 0.0012], ["S", 0.8536, 0.3429, 0.1206], ["Mo", 0.3544, 0.0103, 0.0605], ["S", 0.0218, 0.6769, 0.0019], ["S", 0.0198, 0.6754, 0.1202], ["Mo", 0.1868, 0.1767, 0.0601], ["S", 0.8532, 0.8427, 0.0012], ["S", 0.8531, 0.8424, 0.1205], ["Mo", 0.3533, 0.5092, 0.0608], ["S", 0.0191, 0.1758, 0.0011], ["S", 0.0208, 0.176, 0.1203], ["Mo", 0.5212, 0.8426, 0.0616], ["S", 0.1864, 0.5089, 0.0014], ["S", 0.1866, 0.5084, 0.1207], ["Mo", 0.5201, 0.3426, 0.0605], ["S", 0.1871, 0.0095, 0.0007], ["S", 0.1884, 0.0123, 0.1194], ["Mo", 0.6865, 0.676, 0.0607], ["S", 0.3538, 0.3434, 0.0009], ["S", 0.3532, 0.3425, 0.12], ["Mo", 0.8533, 0.009, 0.061], ["S", 0.5201, 0.6766, 0.0015], ["S", 0.52, 0.6752, 0.1207], ["Mo", 0.6871, 0.1759, 0.0611], ["S", 0.3549, 0.8418, 0.0022], ["S", 0.3539, 0.844, 0.1205], ["Mo", 0.853, 0.5085, 0.0606], ["S", 0.5216, 0.1761, 0.0012], ["S", 0.5202, 0.177, 0.1203], ["Mo", 0.0203, 0.8434, 0.0608], ["S", 0.6869, 0.5097, 0.0011], ["S", 0.6864, 0.5094, 0.1202], ["Mo", 0.0199, 0.3421, 0.0609], ["S", 0.6865, 0.009, 0.0017], ["S", 0.6875, 0.0099, 0.1208], ["O", 0.3829, 0.9853, 0.8062], ["Al", 0.257, 0.7424, 0.3025], ["La", 0.1421, 0.3414, 0.3059], ["O", 0.5711, 0.4289, 0.5409], ["O", 0.4382, 0.828, 0.3209], ["Al", 0.2027, 0.9459, 0.3788], ["Al", 0.5529, 0.4889, 0.7786], ["La", 0.9802, 0.9758, 0.5588], ["O", 0.2365, 0.404, 0.6133], ["O", 0.0522, 0.9095, 0.4117], ["O", 0.4152, 0.7821, 0.6078], ["Al", 0.2793, 0.8071, 0.8329], ["O", 0.9994, 0.1484, 0.3544], ["O", 0.6639, 0.0569, 0.6201], ["O", 0.809, 0.792, 0.7154], ["Al", 0.8937, 0.0106, 0.313], ["O", 0.639, 0.3009, 0.6515], ["O", 0.1589, 0.4275, 0.7286], ["Al", 0.3838, 0.8289, 0.671], ["O", 0.6438, 0.6524, 0.2971], ["O", 0.7492, 0.2911, 0.5399], ["O", 0.1096, 0.7271, 0.8096], ["O", 0.915, 0.635, 0.299], ["Al", 0.8321, 0.3487, 0.4267], ["O", 0.9661, 0.1173, 0.2576], ["O", 0.03, 0.687, 0.5782], ["O", 0.9429, 0.5796, 0.8932], ["O", 0.1864, 0.8584, 0.3182], ["Al", 0.5366, 0.9426, 0.5672], ["O", 0.0601, 0.8653, 0.2163], ["O", 0.1469, 0.2257, 0.6834], ["Al", 0.5343, 0.0571, 0.7634], ["Al", 0.9324, 0.6196, 0.8297], ["Al", 0.2946, 0.5895, 0.5954], ["Al", 0.4312, 0.2293, 0.3416], ["O", 0.7078, 0.4015, 0.4527], ["O", 0.2224, 0.8379, 0.6791], ["Al", 0.4726, 0.7422, 0.7731], ["La", 0.8663, 0.4459, 0.6103], ["O", 0.8847, 0.4768, 0.7847], ["O", 0.8531, 0.4104, 0.3663], ["O", 0.3787, 0.3289, 0.2955], ["O", 0.831, 0.9362, 0.448], ["Al", 0.5651, 0.7693, 0.3266], ["Al", 0.3688, 0.5253, 0.4135], ["O", 0.9835, 0.2006, 0.5298], ["Al", 0.114, 0.3793, 0.6636], ["O", 0.2825, 0.8908, 0.8925], ["O", 0.1778, 0.9449, 0.5281], ["O", 0.2309, 0.3734, 0.3891], ["Al", 0.2078, 0.3042, 0.7472], ["O", 0.3914, 0.3646, 0.7518], ["O", 0.155, 0.7092, 0.4766], ["Al", 0.5118, 0.3182, 0.697], ["O", 0.3434, 0.1493, 0.6724], ["O", 0.1416, 0.0094, 0.8474], ["Al", 0.1999, 0.9911, 0.6923], ["O", 0.0791, 0.9896, 0.7384], ["Al", 0.614, 0.3102, 0.5096], ["O", 0.1876, 0.1793, 0.578], ["O", 0.8791, 0.9934, 0.6299], ["O", 0.4459, 0.0421, 0.5883], ["Al", 0.96, 0.5032, 0.3171], ["O", 0.4902, 0.0026, 0.6958], ["O", 0.7216, 0.1773, 0.7896], ["O", 0.3403, 0.6977, 0.8173], ["O", 0.5944, 0.9244, 0.7749], ["Al", 0.7808, 0.6331, 0.6877], ["O", 0.321, 0.8994, 0.4045], ["Al", 0.3486, 0.805, 0.4542], ["O", 0.5631, 0.4079, 0.3626], ["O", 0.381, 0.7138, 0.7157], ["Al", 0.8861, 0.8132, 0.4384], ["Al", 0.8254, 0.1962, 0.5135], ["Al", 0.9393, 0.9641, 0.691], ["O", 0.1507, 0.562, 0.6429], ["La", 0.1119, 0.1634, 0.4294], ["O", 0.9313, 0.8701, 0.3092], ["Al", 0.4477, 0.4689, 0.5109], ["Al", 0.0486, 0.0404, 0.8028], ["Al", 0.3596, 0.0238, 0.5289], ["O", 0.5418, 0.8974, 0.4186], ["O", 0.2731, 0.3531, 0.4955], ["O", 0.3124, 0.6248, 0.4473], ["Al", 0.0672, 0.7569, 0.6394], ["O", 0.8297, 0.6898, 0.8149], ["Al", 0.7695, 0.7802, 0.7833], ["O", 0.5074, 0.1232, 0.3412], ["Al", 0.1424, 0.5442, 0.481], ["O", 0.4127, 0.8948, 0.5123], ["O", 0.6898, 0.0036, 0.5225], ["Al", 0.6498, 0.4991, 0.4181], ["O", 0.9093, 0.7581, 0.4982], ["O", 0.7783, 0.6693, 0.3946], ["Al", 0.6997, 0.9821, 0.4533], ["O", 0.4554, 0.3952, 0.6452], ["O", 0.0556, 0.9134, 0.646], ["O", 0.0985, 0.213, 0.7962], ["O", 0.8545, 0.9576, 0.8048], ["O", 0.9338, 0.2882, 0.6442], ["O", 0.4489, 0.5993, 0.3532], ["O", 0.5796, 0.6634, 0.7846], ["O", 0.7738, 0.169, 0.4458], ["Al", 0.8058, 0.6957, 0.3267], ["Al", 0.0408, 0.8146, 0.2782], ["Al", 0.2769, 0.2575, 0.6361], ["O", 0.143, 0.5768, 0.3278], ["O", 0.7186, 0.9229, 0.3295], ["Al", 0.5643, 0.5162, 0.5995], ["Al", 0.8221, 0.106, 0.6515], ["Al", 0.5032, 0.4909, 0.3192], ["O", 0.5162, 0.5266, 0.4479], ["O", 0.9558, 0.3841, 0.27], ["O", 0.2338, 0.7159, 0.2372], ["O", 0.654, 0.4928, 0.7245], ["Al", 0.4813, 0.9686, 0.3676], ["O", 0.6176, 0.4071, 0.8233], ["La", 0.1148, 0.5995, 0.7397], ["Al", 0.0664, 0.7647, 0.5168], ["Al", 0.7133, 0.3381, 0.7836], ["O", 0.1775, 0.5053, 0.5419], ["Al", 0.1614, 0.3221, 0.55], ["O", 0.7315, 0.6121, 0.6234], ["O", 0.4549, 0.1719, 0.493], ["O", 0.8485, 0.0657, 0.7151], ["O", 0.4617, 0.5774, 0.5647], ["O", 0.4352, 0.2082, 0.8802], ["O", 0.5548, 0.2291, 0.7477], ["Al", 0.3085, 0.0478, 0.8558], ["O", 0.9394, 0.6264, 0.6802], ["Al", 0.7782, 0.0535, 0.7766], ["Al", 0.5497, 0.1212, 0.6425], ["O", 0.9801, 0.4086, 0.4653], ["O", 0.2743, 0.1289, 0.3753], ["H", 0.8707, 0.3047, 0.2578], ["H", 0.105, 0.8286, 0.1948], ["H", 0.9589, 0.0829, 0.2231], ["H", 0.296, 0.7795, 0.2116], ["H", 0.5458, 0.3328, 0.8465], ["H", 0.1963, 0.8434, 0.912], ["H", 0.4062, 0.2476, 0.9072], ["H", 0.8632, 0.5547, 0.9146]]}, "structure_after_r2scan": {"lattice_angstrom": [[11.0, 0.0, 0.0], [-5.5, 9.526, 0.0], [0.0, 0.0, 26.08]], "sites_fractional": [["Mo", 0.237, 0.7065, 0.0589], ["S", 0.9034, 0.3728, 0.9987], ["S", 0.9035, 0.3734, 0.1187], ["Mo", 0.404, 0.0399, 0.0586], ["S", 0.0705, 0.7064, 0.9989], ["S", 0.0696, 0.7062, 0.1183], ["Mo", 0.2365, 0.2066, 0.0586], ["S", 0.9031, 0.8729, 0.9984], ["S", 0.9025, 0.8729, 0.1181], ["Mo", 0.4032, 0.5398, 0.0587], ["S", 0.0699, 0.2067, 0.9987], ["S", 0.07, 0.2062, 0.1186], ["Mo", 0.5706, 0.873, 0.0592], ["S", 0.2365, 0.54, 0.9988], ["S", 0.2367, 0.5396, 0.1188], ["Mo", 0.5698, 0.3725, 0.0588], ["S", 0.237, 0.0401, 0.9987], ["S", 0.2374, 0.0403, 0.1181], ["Mo", 0.7365, 0.7064, 0.0585], ["S", 0.4034, 0.3731, 0.9987], ["S", 0.4031, 0.373, 0.1185], ["Mo", 0.9034, 0.0396, 0.0585], ["S", 0.5698, 0.7067, 0.9989], ["S", 0.5702, 0.7058, 0.1188], ["Mo", 0.7371, 0.2066, 0.0589], ["S", 0.4049, 0.8729, 0.9994], ["S", 0.4035, 0.8734, 0.1189], ["Mo", 0.9034, 0.5394, 0.0585], ["S", 0.5708, 0.2064, 0.9988], ["S", 0.5702, 0.2063, 0.1187], ["Mo", 0.0697, 0.8731, 0.0585], ["S", 0.736, 0.5391, 0.9991], ["S", 0.7368, 0.5397, 0.1185], ["Mo", 0.0699, 0.3731, 0.0588], ["S", 0.7365, 0.0396, 0.9989], ["S", 0.7377, 0.0401, 0.1188], ["O", 0.3697, 0.9722, 0.8074], ["Al", 0.2432, 0.7386, 0.3038], ["La", 0.13, 0.3301, 0.3061], ["O", 0.5589, 0.4195, 0.5411], ["O", 0.425, 0.8201, 0.3206], ["Al", 0.1908, 0.941, 0.3806], ["Al", 0.539, 0.4797, 0.7786], ["La", 0.9679, 0.9673, 0.5594], ["O", 0.2235, 0.3957, 0.6136], ["O", 0.0415, 0.9057, 0.4141], ["O", 0.4026, 0.7727, 0.6093], ["Al", 0.2713, 0.7945, 0.8363], ["O", 0.9843, 0.1414, 0.3553], ["O", 0.6502, 0.0474, 0.6208], ["O", 0.797, 0.7833, 0.716], ["Al", 0.8821, 0.0019, 0.3138], ["O", 0.6247, 0.2901, 0.6524], ["O", 0.1418, 0.4168, 0.7294], ["Al", 0.3696, 0.8173, 0.6728], ["O", 0.633, 0.6456, 0.2973], ["O", 0.7377, 0.2834, 0.54], ["O", 0.0995, 0.708, 0.815], ["O", 0.9061, 0.6298, 0.2965], ["Al", 0.8203, 0.3421, 0.4263], ["O", 0.9565, 0.1053, 0.2577], ["O", 0.0165, 0.6783, 0.5784], ["O", 0.9107, 0.5567, 0.8951], ["O", 0.1725, 0.8524, 0.3209], ["Al", 0.5245, 0.9346, 0.5677], ["O", 0.0546, 0.8917, 0.2195], ["O", 0.1342, 0.2182, 0.6836], ["Al", 0.5208, 0.0473, 0.7639], ["Al", 0.9188, 0.6073, 0.8317], ["Al", 0.2814, 0.5815, 0.5959], ["Al", 0.418, 0.2225, 0.3418], ["O", 0.6956, 0.3935, 0.4527], ["O", 0.2085, 0.828, 0.6799], ["Al", 0.4621, 0.7339, 0.7755], ["La", 0.8499, 0.4356, 0.6113], ["O", 0.8698, 0.4675, 0.7853], ["O", 0.8456, 0.4098, 0.3667], ["O", 0.366, 0.3229, 0.2959], ["O", 0.8186, 0.9289, 0.4488], ["Al", 0.553, 0.7626, 0.3273], ["Al", 0.3571, 0.518, 0.4138], ["O", 0.9736, 0.1914, 0.5285], ["Al", 0.1011, 0.3714, 0.6638], ["O", 0.2724, 0.8829, 0.8947], ["O", 0.1643, 0.9358, 0.5278], ["O", 0.2193, 0.3662, 0.3892], ["Al", 0.1945, 0.2957, 0.7475], ["O", 0.3784, 0.3567, 0.7511], ["O", 0.1411, 0.7, 0.4763], ["Al", 0.4976, 0.3086, 0.6975], ["O", 0.3298, 0.1403, 0.6728], ["O", 0.1273, 0.9967, 0.8484], ["Al", 0.1869, 0.982, 0.6928], ["O", 0.0666, 0.981, 0.739], ["Al", 0.6019, 0.3011, 0.5096], ["O", 0.1763, 0.1716, 0.5778], ["O", 0.8651, 0.9829, 0.6305], ["O", 0.433, 0.0337, 0.5885], ["Al", 0.9492, 0.4966, 0.3158], ["O", 0.4754, 0.9923, 0.6964], ["O", 0.7089, 0.1688, 0.7902], ["O", 0.341, 0.6914, 0.8236], ["O", 0.5828, 0.916, 0.7749], ["Al", 0.7677, 0.6242, 0.6883], ["O", 0.3093, 0.893, 0.4054], ["Al", 0.3361, 0.7968, 0.4545], ["O", 0.5512, 0.4006, 0.3628], ["O", 0.3647, 0.705, 0.7193], ["Al", 0.8736, 0.8059, 0.4388], ["Al", 0.8162, 0.1912, 0.5127], ["Al", 0.9263, 0.9551, 0.6915], ["O", 0.1389, 0.5544, 0.6439], ["La", 0.0984, 0.1571, 0.4307], ["O", 0.9214, 0.8628, 0.3104], ["Al", 0.437, 0.4615, 0.511], ["Al", 0.0371, 0.0318, 0.8036], ["Al", 0.3465, 0.0144, 0.5293], ["O", 0.5286, 0.8887, 0.4187], ["O", 0.2621, 0.3468, 0.4954], ["O", 0.3, 0.6171, 0.4475], ["Al", 0.0546, 0.7475, 0.6396], ["O", 0.8259, 0.6871, 0.8154], ["Al", 0.7594, 0.7722, 0.7842], ["O", 0.4924, 0.1146, 0.3409], ["Al", 0.1296, 0.5356, 0.4812], ["O", 0.3991, 0.8843, 0.5131], ["O", 0.6777, 0.9979, 0.5226], ["Al", 0.6392, 0.4924, 0.4181], ["O", 0.8946, 0.7476, 0.4983], ["O", 0.7684, 0.6622, 0.3942], ["Al", 0.6867, 0.9746, 0.4535], ["O", 0.4426, 0.3861, 0.6453], ["O", 0.0425, 0.9041, 0.6466], ["O", 0.0906, 0.2053, 0.7977], ["O", 0.8429, 0.9503, 0.8052], ["O", 0.9215, 0.2789, 0.6433], ["O", 0.4378, 0.5927, 0.3537], ["O", 0.5699, 0.6551, 0.7852], ["O", 0.7604, 0.1613, 0.4452], ["Al", 0.7963, 0.6882, 0.3259], ["Al", 0.0342, 0.8116, 0.2773], ["Al", 0.2643, 0.2493, 0.6364], ["O", 0.1327, 0.5685, 0.3255], ["O", 0.7065, 0.9158, 0.3299], ["Al", 0.5518, 0.5072, 0.5998], ["Al", 0.809, 0.0968, 0.6518], ["Al", 0.4924, 0.4846, 0.3195], ["O", 0.5049, 0.5194, 0.4479], ["O", 0.9422, 0.3738, 0.2697], ["O", 0.2042, 0.7282, 0.2387], ["O", 0.641, 0.4835, 0.7249], ["Al", 0.4687, 0.9613, 0.3679], ["O", 0.604, 0.3995, 0.8239], ["La", 0.098, 0.5901, 0.7406], ["Al", 0.0523, 0.7554, 0.5167], ["Al", 0.6984, 0.328, 0.7845], ["O", 0.1653, 0.4971, 0.5421], ["Al", 0.1502, 0.3146, 0.5502], ["O", 0.7188, 0.6018, 0.624], ["O", 0.4441, 0.1613, 0.4929], ["O", 0.837, 0.0586, 0.7155], ["O", 0.4497, 0.5686, 0.5648], ["O", 0.4189, 0.1987, 0.8802], ["O", 0.5397, 0.2191, 0.7487], ["Al", 0.2947, 0.0355, 0.8561], ["O", 0.9264, 0.6177, 0.6807], ["Al", 0.7651, 0.0449, 0.7769], ["Al", 0.535, 0.1104, 0.6432], ["O", 0.9664, 0.3979, 0.4663], ["O", 0.2622, 0.1236, 0.3761], ["H", 0.8565, 0.2956, 0.2574], ["H", 0.1066, 0.8749, 0.1938], ["H", 0.9689, 0.0622, 0.2276], ["H", 0.268, 0.7962, 0.2148], ["H", 0.5315, 0.3245, 0.8467], ["H", 0.1862, 0.8358, 0.9143], ["H", 0.3835, 0.2408, 0.9038], ["H", 0.8254, 0.5345, 0.9127]]}, "definitions": "The barrier for holes is the channel's valence edge less the insulator's, and that for electrons is the insulator's conduction edge less the channel's. By our own rule, the glass's valence edge passes over one filled level for every 20 anions, which in oxides usually puts it 0.2 to 0.7 eV under the highest, and with nitrogen can put it further. Its conduction edge passes over up to as many empty levels that are spread over fewer than ten atoms.", "run_times": ["r²SCAN and HSE06 on the channel in our DFT code, 2 runs (3 to 12 atoms): 8 to 30 s each on 16 vCPUs (AMD EPYC, Intel Xeon).", "melt, quench and vibrations of the glass with PET-MAD, 6 runs (120 atoms): 2,777 to 2,895 s each on 4 vCPUs (AMD EPYC).", "r²SCAN relaxation of the glass in our DFT code, 6 runs (120 atoms): 106 to 367 s each on 16 vCPUs (AMD EPYC, Intel Xeon).", "levels of the glass in our DFT code, once with HSE06 and twice with dielectric-dependent PBE0, 6 runs (120 atoms): 172 to 497 s each on 16 vCPUs (AMD EPYC, Intel Xeon).", "melt and quench of the film with PET-MAD, 16 runs (142 atoms): 2,081 to 4,354 s each on 4 vCPUs (AMD EPYC).", "relaxation of the sheet on the film with PET-MAD and D3, 16 runs (178 atoms): 449 to 817 s each on 4 vCPUs (AMD EPYC).", "r²SCAN+rVV10 relaxation of the stack in our DFT code, 16 runs (178 atoms): 58 to 168 s each on 16 vCPUs (AMD EPYC, Intel Xeon)."]}